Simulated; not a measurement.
{"material": "ZrNi₂Si₂ on 6H-SiC(0001)", "family": "contacts to silicon carbide", "design": {"semiconductor": "6H-SiC", "face": "(0001)", "contact": "ZrNi2Si2"}, "name": "ZrNi₂Si₂ on 6H-SiC(0001)", "semiconductor": "6H-SiC", "semiconductor_face": "(0001)", "contact": "ZrNi2Si2", "contact_structure": "relaxed from COD 1530965", "contact_space_group": "I4/mmm", "spin": "none, so any magnetic order is left out", "terminating_element": null, "segregated_element": null, "method": "Periodic cells of alternating semiconductor and contact, each with two interfaces and its own orientation of the contact, which takes the strain. The learned potential PET-MAD chose each cell's endings and arrangement. Our DFT code then relaxed all but the semiconductor's middle in r²SCAN (PAW, 480 eV). A barrier joins r²SCAN's Fermi level to the bulk's HSE06 band edges through the electrostatic potential in that middle, with spin–orbit coupling in the valence edge. It is the named face's, and the interface energy is the mean of that face's and the opposite one's. The interface energy is against the bulk semiconductor and the strained contact, whose strain energy is the learned potential's, at the chemical potentials given, which are in the middle of any range that is left free, and against the pure element for any added atoms. That with no reservoir has each cell at the potentials that favour it least, of those that the two crystals allow. A relaxation has settled once its forces are under 0.12 eV/Å and the next step promises under 0.03 eV, or once they are under 0.35 eV/Å and two steps have gained under 0.03 eV.", "check_against_measurements": {"summary": "This method failed its comparison with measurements on such contacts. Against 8 published barriers of cleanly laid or reacted contacts on bare 6H-SiC, it was 0.39 eV off (root mean square), and 0.18 eV too high on average. Seven more, on oxygen-covered 3C-SiC, were 0.71 eV too low. Over all 15, the difference between two contacts was 0.51 eV off, which is worse than the 0.41 eV of predicting none, and had the right sign in only 12 of 23 pairs that differ by 0.2 eV or more. Most compounds, and interface energies, are unchecked. The calculated gaps are 0.11 to 0.14 eV under the measured ones in Hara's thesis (Kyoto University). So these values are this method's, and aren't known to be a real contact's.", "properties": {}}, "notes": ["with one cell, the barrier is that of the arrangement found, and another search could give a different one", "on this polar face the barrier is rough, as the potential's slope in the semiconductor's middle is followed in a straight line to the face", "every interface is clean and at 0 K; the search lets the outer 3 to 4 Å of each crystal mix, which for a reactive metal can take up most or all of the contact, as that may be only 11 Å thick", "the search is short and can miss the lowest arrangement, and the barriers have no image lowering or band bending", "the k-mesh is shifted to leave out the zone's centre, so states at a band's very edge aren't sampled; a negative barrier means that the Fermi level lies in the band, and its size is rough", "VASP supplied the band edges' small steps from the k-mesh to the true extrema, and the spin–orbit shift", "the search could add or remove outer atoms, so the element that meets the contact needn't be the one that usually ends this face"], "electron_barrier_eV": 1.69, "hole_barrier_eV": 1.21, "hse06_band_gap_eV": 2.91, "interface_energy_J_per_m2": 1.44, "interface_energy_with_no_reservoir_J_per_m2": 2.02, "values_are": "means over the cells", "cells_without_a_result": 0, "barrier_standard_error_eV": 0.27, "barrier_standard_error_is": "from the 0.27 eV by which such a contact's cells usually scatter", "chemical_potentials_against_the_elements_eV": {"Si": -0.36, "C": -0.36, "Zr": -1.76, "Ni": -0.88}, "cells": [{"contact_face": "(110)", "contact_strains_percent": [0.5, -4.3], "area_angstrom2": 24.6, "formula": "C27Ni10Si39Zr6", "electron_barrier_eV": 1.69, "hole_barrier_eV": 1.21, "interface_energy_J_per_m2": 1.44, "rough_electron_barrier_at_the_opposite_face_eV": 1.76, "k_mesh": [6, 6, 1], "largest_force_eV_per_angstrom": 0.073, "relaxation_settled": true, "thickest_mixed_layer_angstrom": 0.0, "contact_atoms": 28, "contact_atoms_over_3.6_angstrom_from_the_semiconductors": 22, "structure_from_the_learned_potential": {"lattice_angstrom": [[0.0, 5.329, 0.0], [-4.615, -2.664, 0.0], [1.55, -1.742, 38.996]], "species": ["Si", "Si", "Zr", "Ni", "Ni", "Zr", "Si", "Si", "C", "C", "C", "Si", "Si", "Si", "C", "C", "C", "Si", "Si", "Si", "C", "C", "C", "Si", "Si", "Si", "C", "C", "C", "Si", "Si", "Si", "C", "C", "C", "Si", "Si", "Si", "C", "C", "C", "Si", "Si", "Si", "C", "C", "C", "Si", "Si", "Si", "C", "C", "C", "Si", "Si", "Si", "C", "C", "C", "Si", "Si", "Si", "Si", "Si", "Zr", "Ni", "Ni", "Zr", "Si", "Si", "Ni", "Ni", "Zr", "Si", "Si", "Ni", "Ni", "Zr", "Si", "Si", "Ni", "Ni"], "cartesian_positions_angstrom": [[-4.235, -1.788, -15.168], [-1.926, 3.54, -15.168], [-3.078, 0.88, -15.167], [-0.773, 4.871, -13.712], [-0.769, 2.207, -13.712], [-3.08, 3.535, -12.651], [-4.303, 0.872, -12.255], [-1.854, 0.874, -12.255], [-3.077, -1.776, -10.383], [-1.549, 0.891, -10.373], [-4.606, 0.892, -10.373], [-1.554, 4.43, -9.779], [-4.601, -0.898, -9.779], [-3.078, 1.805, -9.747], [-1.536, 4.439, -7.876], [-0.004, 1.775, -7.877], [-3.078, 1.777, -7.858], [-3.078, -0.004, -7.243], [-1.538, 2.665, -7.239], [-0.003, 0.001, -7.239], [-3.078, -0.001, -5.345], [-0.002, 0.001, -5.343], [-1.539, 2.665, -5.343], [-0.001, 1.776, -4.722], [-1.539, 4.441, -4.721], [-3.078, 1.776, -4.723], [0.0, 1.776, -2.831], [-1.538, 4.441, -2.831], [-3.077, 1.776, -2.831], [-1.538, 0.888, -2.204], [-3.077, -1.776, -2.204], [0.0, 3.553, -2.204], [-1.538, 0.888, -0.317], [-3.077, -1.776, -0.317], [0.0, 3.553, -0.317], [-3.077, 0.0, 0.314], [0.0, 0.0, 0.314], [-1.538, 2.664, 0.314], [-3.077, 0.0, 2.206], [0.0, 0.0, 2.206], [-1.538, 2.664, 2.206], [-1.538, 0.888, 2.831], [-3.077, -1.776, 2.831], [0.0, 3.553, 2.831], [-1.538, 0.889, 4.719], [-3.076, -1.776, 4.72], [-0.001, 3.553, 4.72], [0.001, 1.776, 5.349], [-1.539, 4.442, 5.35], [-3.078, 1.776, 5.348], [-3.078, 1.777, 7.235], [-1.539, 4.445, 7.238], [-4.614, -0.888, 7.236], [-1.539, 2.666, 7.864], [-4.614, 2.666, 7.875], [-3.078, 0.002, 7.875], [-1.541, 2.671, 9.744], [-4.612, 2.669, 9.775], [-3.083, 0.004, 9.774], [-0.013, 1.786, 10.404], [-3.067, 1.786, 10.405], [-1.54, 4.438, 10.43], [-2.751, 1.807, 12.789], [-0.307, 1.808, 12.79], [-1.525, -0.866, 13.26], [-3.831, 0.471, 14.284], [-3.842, -2.193, 14.284], [-1.528, 1.801, 15.654], [-0.375, 4.463, 15.728], [-2.684, -0.865, 15.728], [-3.837, -2.197, 17.06], [-3.835, 0.467, 17.062], [-1.528, -0.864, 18.424], [-0.39, 1.799, 18.414], [-2.671, 1.8, 18.414], [-3.837, 0.467, 19.773], [-3.835, -2.197, 19.774], [-1.528, 1.8, 21.121], [-0.389, 4.463, 21.131], [-2.673, -0.865, 21.132], [-3.838, -2.198, 22.494], [-3.836, 0.466, 22.495]]}, "structure_relaxed_in_r2scan": {"lattice_angstrom": [[0.0, 5.329, 0.0], [-4.615, -2.664, 0.0], [1.548, -1.74, 39.002]], "species": ["Si", "Si", "Zr", "Ni", "Ni", "Zr", "Si", "Si", "C", "C", "C", "Si", "Si", "Si", "C", "C", "C", "Si", "Si", "Si", "C", "C", "C", "Si", "Si", "Si", "C", "C", "C", "Si", "Si", "Si", "C", "C", "C", "Si", "Si", "Si", "C", "C", "C", "Si", "Si", "Si", "C", "C", "C", "Si", "Si", "Si", "C", "C", "C", "Si", "Si", "Si", "C", "C", "C", "Si", "Si", "Si", "Si", "Si", "Zr", "Ni", "Ni", "Zr", "Si", "Si", "Ni", "Ni", "Zr", "Si", "Si", "Ni", "Ni", "Zr", "Si", "Si", "Ni", "Ni"], "cartesian_positions_angstrom": [[-4.232, -1.793, -15.169], [-1.924, 3.546, -15.169], [-3.079, 0.877, -15.155], [-0.772, 4.875, -13.716], [-0.769, 2.211, -13.722], [-3.078, 3.542, -12.638], [-4.324, 0.883, -12.245], [-1.833, 0.881, -12.245], [-3.078, -1.78, -10.388], [-1.549, 0.892, -10.371], [-4.607, 0.891, -10.371], [-1.551, 4.433, -9.773], [-4.604, -0.897, -9.773], [-3.078, 1.798, -9.736], [-1.535, 4.438, -7.877], [-0.004, 1.775, -7.876], [-3.078, 1.775, -7.857], [-3.077, -0.005, -7.24], [-1.538, 2.664, -7.236], [-0.003, 0.0, -7.236], [-3.077, -0.003, -5.346], [-0.002, 0.0, -5.344], [-1.538, 2.664, -5.344], [-0.0, 1.776, -4.718], [-1.539, 4.44, -4.718], [-3.077, 1.775, -4.72], [0.0, 1.776, -2.831], [-1.538, 4.441, -2.831], [-3.077, 1.776, -2.831], [-1.538, 0.888, -2.204], [-3.077, -1.776, -2.204], [0.0, 3.553, -2.204], [-1.538, 0.888, -0.317], [-3.077, -1.776, -0.317], [0.0, 3.553, -0.317], [-3.077, 0.0, 0.314], [0.0, 0.0, 0.314], [-1.538, 2.664, 0.314], [-3.077, 0.0, 2.206], [0.0, 0.0, 2.206], [-1.538, 2.664, 2.206], [-1.538, 0.888, 2.831], [-3.077, -1.776, 2.831], [0.0, 3.553, 2.831], [-1.538, 0.886, 4.72], [-3.076, -1.779, 4.721], [-0.001, 3.55, 4.721], [0.001, 1.772, 5.346], [-1.539, 4.44, 5.348], [-3.078, 1.772, 5.345], [-3.078, 1.769, 7.234], [-1.538, 4.44, 7.244], [-4.614, -0.895, 7.235], [-1.538, 2.658, 7.857], [-4.612, 2.659, 7.872], [-3.08, -0.005, 7.872], [-1.538, 2.659, 9.74], [-4.608, 2.664, 9.783], [-3.083, -0.002, 9.783], [-0.015, 1.78, 10.379], [-3.061, 1.78, 10.378], [-1.538, 4.425, 10.456], [-2.741, 1.824, 12.781], [-0.324, 1.825, 12.782], [-1.532, -0.85, 13.237], [-3.83, 0.481, 14.277], [-3.849, -2.182, 14.272], [-1.533, 1.808, 15.638], [-0.373, 4.472, 15.714], [-2.69, -0.862, 15.714], [-3.838, -2.193, 17.051], [-3.84, 0.471, 17.043], [-1.531, -0.863, 18.447], [-0.386, 1.805, 18.408], [-2.676, 1.798, 18.408], [-3.838, 0.469, 19.774], [-3.838, -2.196, 19.764], [-1.53, 1.8, 21.108], [-0.382, 4.469, 21.134], [-2.679, -0.868, 21.134], [-3.839, -2.196, 22.511], [-3.838, 0.468, 22.498]]}}], "notes_on_the_results": {"notes": ["the search could add or remove atoms at the chemical potentials given, as if from a reservoir, and the interface energy includes what that gained; had the two crystals been their only source, with pure elements left over, the same cells would give 2.02 J/m², or less if those elements reacted in turn"]}, "run_times": ["structure search with the learned potential PET-MAD, 2 runs (82 to 132 atoms): 395 to 600 s each on 16 vCPUs (AMD EPYC).", "r²SCAN relaxation in our DFT code (82 atoms): 98 s on 16 vCPUs (Intel Xeon).", "r²SCAN single point in our DFT code (82 atoms): 211 s on 16 vCPUs (AMD EPYC)."]}